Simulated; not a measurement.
{"property": "binding energies and charge levels of a defect pair", "host": "silicon", "formula": "Si", "space_group": "Fd-3m", "defect": "In on a site of Si next to an interstitial Cu", "symbol": "In_Si–Cu_i", "method": "The defects' values and the gaps are calculated by DFT, and not measured. The main ones are the hybrid HSE06's, with r²SCAN's beside them where those were obtained. The program is the DFT code, a plane-wave PAW code, at 420 eV, with one mean-value k-point in each supercell. In every functional the cell is held at r²SCAN's lattice, and the host's sites and the distances between them are r²SCAN's. At each charge r²SCAN relaxed many starts in the small cell (sites, bonds made or broken, spins and random moves), and the best of those in the main cell. HSE06 then relaxed the best few at the charges that might be stable, with further starts where a carrier might settle on one atom. In the main cell the lowest states' energies add r²SCAN's change from that k-point to a 2×2×2 mesh. Charged cells have Kumagai and Oba's correction (Phys. Rev. B 89, 195205), by our own code, with the static permittivity. Band edges are the perfect crystal's in the same functional, a hybrid's from a coarse mesh plus r²SCAN's change to a fine one, and they aren't shifted to the measured gap. As a check of the size, r²SCAN's lowest structures were relaxed again in the large cell. There is no spin–orbit coupling, dispersion term or vibrational energy. Each run's spin is collinear and fixed. Open shells with no net spin were tried only on dangling bonds in a covalent crystal, or where some moments had turned over by themselves. Holes on separate anions were mostly tried only with parallel spins, so their net spin is undecided.", "known_error": "Against 60 measured levels of pairs, most of them in Si and none a deep one in an oxide, this method's HSE06 missed by 0.09 eV on average and by at most 0.42, so close levels or spins may be in the wrong order, and 14 of the 60 came out metastable or at or beyond a band's edge. Against 18 measured binding energies HSE06 missed by 0.21 eV on average and by at most 0.74, nearly always binding too strongly. Other functionals' values weren't checked against measurements. Levels in wide-gap oxides and nitrides are probably less sure, since they move with the share of exact exchange. The large cell moved about 95% of r²SCAN's levels and bindings by 0.09 eV or less, though it tends to move a layered host's further. Searching 61 defects again, with three times the random moves, found a lower state in HSE06 for 5 of them, by 0.2 to 0.5 eV, and at 7 of 183 stable charges.", "definitions": "The two parts are nearest neighbours of their kinds of site, and an interstitial lies beside its partner or on an atom beside it. A binding energy is the separate parts' energy less the pair's, so it's positive where they attract. At a fixed charge the parts share it in the cheapest way that their counted states allow, which may leave a hole (h⁺) or an electron (e⁻) to the crystal. At a given Fermi level each has its own stable charge, and electrons come and go at that level. A neutral defect is the lowest of its neutral state and its charged ones with their carriers given to the crystal, at the band's edge or self-trapped. Each charge has the lowest sites, shape and spin that were found for it, so a level may join states on unlike sites. Levels are thermodynamic. Stable charges, structures and unlabelled values are HSE06's. A level at or just beyond an edge is of a localised state, and may lie inside the real gap, above all where HSE06's is too narrow. Another functional's values are for the same charges, from its own valence band, and may lie outside its own gap. They're left out where no such state was obtained in it, or its lowest isn't counted. A state isn't counted if a carrier has over 30% of its weight spread on the far half of the atoms, so shallow, hydrogen-like levels are missing, and such a donor or acceptor shows as charged across the gap. Nor is one in which the host breaks down at an extreme charge, by joining its anions with more holes than the parts bring or by further atoms leaving their sites, though most that have a milder charge's shape do count, as do most pairs with v_O at +2. Such states weren't searched in full. A state's energy is its cell's less the perfect cell's, with its electrons exchanged at the valence band's top and no reservoir for its atoms. Its nearest atoms are in Å from its middle. An atom's moment is the spin in its share of the cell, which can be a neighbour's dangling bond's. A small v is a vacancy.", "notes_with_values_in_HSE06_unless_they_name_another_method": [], "band_gap_eV": {"HSE06": 1.14, "r2SCAN": 0.77}, "binding_energies": {"at_fixed_charge": [{"reaction": "In_Si(-1) + Cu_i(+1) → In_Si–Cu_i(0)", "binding_eV": {"HSE06": 0.55, "r2SCAN": 0.53, "r2SCAN_in_the_large_cell": 0.53}}], "by_fermi_level_in_HSE06": [{"fermi_level": "the valence band's top", "reaction": "In_Si(0) + Cu_i(+1) + e⁻ → In_Si–Cu_i(0)", "binding_eV": {"HSE06": 0.42}}, {"fermi_level": "mid-gap", "reaction": "In_Si(-1) + Cu_i(+1) → In_Si–Cu_i(0)", "binding_eV": {"HSE06": 0.55}}, {"fermi_level": "the conduction band's bottom", "reaction": "In_Si(-1) + Cu_i(0) → In_Si–Cu_i(0) + e⁻", "binding_eV": {"HSE06": 0.44}}], "between_neutral_defects_in_HSE06": {"binding_eV": {"HSE06": 1.45}, "with_their_carriers_in_the_crystal": []}}, "stable_charges_in_HSE06": [0], "charge_transition_levels": [], "levels_at_or_just_beyond_an_edge_in_HSE06": [{"transition": "(+1/0)", "above_valence_band_eV": {"HSE06": -0.07, "r2SCAN": -0.09, "r2SCAN_in_the_large_cell": -0.04}, "below_conduction_band_in_HSE06_eV": 1.21}], "parts_alone": {"In_Si": {"stable_charges_in_HSE06": [0, -1], "charge_transition_levels": [{"transition": "(0/-1)", "above_valence_band_eV": {"HSE06": 0.14}, "below_conduction_band_in_HSE06_eV": 1.01}]}, "Cu_i": {"stable_charges_in_HSE06": [1, 0], "charge_transition_levels": [{"transition": "(+1/0)", "above_valence_band_eV": {"HSE06": 1.03, "r2SCAN": 0.65, "r2SCAN_in_the_large_cell": 0.64}, "below_conduction_band_in_HSE06_eV": 0.11}]}}, "states": [{"method": "HSE06, with r²SCAN's change to the finer mesh in its energy", "charge": 2, "stable_for_fermi_levels_eV": null, "net_spin_μB": 0, "structure": "One Cu lies between the sites, with 5 Si at 2.37 to 2.41 Å and 1 In at 2.54 Å. One In lies on a 4-fold site of Si, with 4 Si at 2.46 to 2.79 Å and 1 Cu at 2.54 Å. Those two atoms are 2.54 Å apart.", "energy_eV": {"HSE06": -11587.077}, "of_which_Kumagai_Oba_correction_eV": 0.515}, {"method": "HSE06, with r²SCAN's change to the finer mesh in its energy", "charge": 1, "stable_for_fermi_levels_eV": null, "net_spin_μB": 1, "structure": "One Cu lies between the sites, with 5 Si at 2.37 to 2.40 Å and 1 In at 2.52 Å. One In lies on a 4-fold site of Si, with 4 Si at 2.46 to 2.74 Å and 1 Cu at 2.52 Å. Those two atoms are 2.52 Å apart. Its largest moments, in μB, are 0.12 on Si and 0.12 on Si.", "energy_eV": {"HSE06": -11587.311}, "of_which_Kumagai_Oba_correction_eV": 0.18}, {"method": "HSE06, with r²SCAN's change to the finer mesh in its energy", "charge": 0, "stable_for_fermi_levels_eV": [0.0, 1.14], "net_spin_μB": 0, "structure": "One Cu lies between the sites, with 9 Si at 2.42 to 2.85 Å and 1 In at 2.69 Å. One In lies on a 4-fold site of Si, with 4 Si at 2.50 to 2.60 Å and 1 Cu at 2.69 Å. Those two atoms are 2.69 Å apart.", "energy_eV": {"HSE06": -11587.377}, "of_which_Kumagai_Oba_correction_eV": 0, "nearest_atoms": ["Cu 0.00 0.00 -1.34", "In 0.00 0.00 1.34", "Si -1.50 -1.49 -0.16", "Si 1.50 1.50 -0.17", "Si 1.39 -1.39 -2.85", "Si -1.39 1.40 -2.85", "Si 1.48 -1.47 2.73", "Si -1.47 1.48 2.73", "Si -0.02 -2.77 -1.49", "Si -2.77 -0.02 -1.49", "Si 2.78 0.03 -1.49", "Si 0.03 2.78 -1.49", "Si 0.00 0.00 -4.20"]}], "search": {"charges_tried": [-2, -1, 0, 1, 2, 3, 4], "r2SCAN_relaxations_in_the_small_cell": 359, "r2SCAN_relaxations_in_the_main_cell": 23, "HSE06_relaxations": 9}, "host_crystal": {"lattice": "relaxed in r²SCAN", "primitive_cell_Å": ["0.0000 2.7221 -2.7221", "-2.7221 -2.7221 0.0000", "0.0000 2.7221 2.7221"], "atoms_Å": ["Si -2.0415 0.6805 -2.0416", "Si -0.6805 2.0416 2.0416"], "static_permittivity_in_r2SCAN_xx_yy_zz": [11.7, 11.7, 11.7], "supercells": {"small": {"atoms": 64, "nearest_image_Å": 10.9}, "main": {"atoms": 216, "nearest_image_Å": 16.3, "matrix": [[-3, -6, -3], [-3, 0, 3], [-3, 0, -3]], "k_point": [0.23, -0.23, -0.25]}, "large": {"atoms": 512, "nearest_image_Å": 21.8}}}, "run_times": ["search of many r²SCAN relaxations, four at a time, in the small cell, 11 runs (64 to 65 atoms): 639 to 1,382 s each on 16 vCPUs (AMD EPYC).", "r²SCAN relaxation, in the main cell, 24 runs: 70 to 478 s each on 8 vCPUs (AMD EPYC, Intel Xeon).", "HSE06 band edges, in the primitive cell (2 atoms): 7 s on 32 vCPUs (AMD EPYC).", "r²SCAN band edges, in the primitive cell, 2 runs (2 atoms): 6 to 14 s each on 32 vCPUs (AMD EPYC).", "HSE06 relaxation, in the main cell, 10 runs: 7 to 19 s each on one H100.", "r²SCAN single point, in the main cell on 2×2×2 k-points, 15 runs: 87 to 293 s each on 16 vCPUs (AMD EPYC).", "r²SCAN single point, in the main cell, 6 runs: 62 to 186 s each on 8 vCPUs (AMD EPYC).", "r²SCAN relaxation, in the large cell: 113 s on 32 vCPUs (AMD EPYC).", "r²SCAN relaxation, in the large cell, 4 runs: 9 to 15 s each on one H100."]}